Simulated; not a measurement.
{"formula": "Ba3Sr2Sb3", "space_group": "P6_3/mcm", "property": "magnetic ground state among collinear orders", "method": {"name": "r²SCAN+rVV10", "program": "dft", "known_error": "On insulators without a U in our tests, it told rightly whether a magnet has a net moment or is an antiferromagnet in 124 of 135, missed measured ordered moments by 0.4 μB on average, and gave an order to 9 of 22 that really have none. Its competing phases and elements may have used any of our builds. Put on one zero, their energies agreed within 0.13 meV per atom in nine of ten, but about one magnetic run in fifty ended in another state."}, "notes": ["The moments are spins alone, and a site's is that within a sphere whose radius is about 0.4 of its atom's shortest bond.", "The values leave out spin–orbit coupling."], "caution": "Some of these results are doubtful; see the notes after them.", "structure": {"cell": {"a": 9.866, "c": 7.527}, "sites": [["Ba", "6g", 0.2551, 0, 0.25], ["Sr", "4d", "1/3", "2/3", 0], ["Sb", "6g", 0.6062, 0, 0.25]], "relaxed_in": "r²SCAN+rVV10", "starting_structure": "a calculated one, made by putting other elements into a structure from the Materials Project or the Crystallography Open Database and relaxing it with the learned potential PET-OMat"}, "values": {"magnetic_order": "antiferromagnetic", "kind_of_order_is_decided_in_this_method": true, "net_moment_μB_per_formula_unit": 0.0, "site_moments_μB": {"Ba": [0.06, -0.06, 0.0]}, "list_of_orders": [{"order": "the ground state's order (spins opposed in 2/3 of the Ba–Ba pairs at 6.47 Å)", "energy_meV_per_magnetic_atom": -8.5}, {"order": "spins opposed in 2/3 of the Ba–Ba pairs at 6.13 Å and 2/3 at 6.47 Å", "energy_meV_per_magnetic_atom": -8.4}, {"order": "an opposed order", "energy_meV_per_magnetic_atom": -1.5}, {"order": "parallel spins", "energy_meV_per_magnetic_atom": 0}]}, "ground_state": {"method": "r²SCAN+rVV10", "program": "dft", "energy_above_hull_meV_per_atom": 9}, "notes_on_the_results": {"notes": ["By their coarse meshes of k-points, the list's energies can be several meV off.", "Spins are parallel out to 4.36 Å, and opposed in 2/3 of the Ba–Ba pairs at 6.47 Å and in all at 7.53 Å. Each spin is spread over several atoms or lies between them. The spin density's absolute value adds up to 0.89 μB per formula unit, and the moments within atomic spheres, without their signs, to 0.10. The state that counts as parallel spins has a net moment of 1.00 μB per formula unit.", "This is the lowest state found from 17 collinear starts. The list's distances and energies, per magnetic atom, are from rougher runs with fewer k-points, on the structure relaxed from parallel spins. With the two compared states relaxed and with the full k-points, this state lies 4.6 meV per magnetic atom below parallel spins. Most of the moment lies outside the spheres of the atoms that count as magnetic, so these energies aren't couplings between those atoms' spins. The list leaves out the starts that lost their opposed spins, or that were compared only on other k-points. On the structure relaxed from parallel spins, this order lies 4.6 meV per magnetic atom below them with the full k-points, and 4.5 below them with a finer mesh. The atoms that count as magnetic here are half of the Ba."]}}